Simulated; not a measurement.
{"formula": "Pb2(SO4)F2", "space_group": "C2/c", "property": "point defect", "of": {"defect": "interstitial H"}, "method": {"name": "DD-RSH-CAM supercell at one k-point, with the atoms held where r²SCAN left them after a search in PBEsol, and corrected for its size", "program": "VASP 6.6.1, with our DFT code for the band gap and the permittivities, and pydefect 0.10.1 for the correction", "known_error": "Hydrogen's levels were 0.13 eV from measured ones on average in eight semiconductors, though in wide gaps it came out deep where a shallow state is also seen."}, "notes": ["Charges from +1 to −1 were calculated, in a supercell of 54 atoms whose images lie 9.6 Å apart. There, at one mean-value k-point, away from Γ, VASP relaxed eleven defect structures with PBEsol, and then, with r²SCAN, the best at each charge that the defect held. A relaxation stops, often at its first step in the second functional, once it is predicted to gain under 4 meV more in the first or 8 meV in the second, and that gain is counted. One that runs out of steps may have up to 50 meV left. The size correction (after Kumagai and Oba) uses a static permittivity of 20 to 40 by axis.", "VASP then ran DD-RSH-CAM on four of the defect's structures and on the perfect cell, with the atoms held. Those are the states that were stable in r²SCAN or might become so, and the hybrid hasn't tested any other charge. The valence-band top is the perfect cell's highest level, moved by r²SCAN's step from its k-point to the true top, and the gap of 6.5 eV is DD-RSH-CAM's by our DFT code. These values leave out spin–orbit coupling, which narrows the ground state's gap by 0.52 eV. DD-RSH-CAM's share of exact exchange falls from 100% at short range to 28% at long range, which is the inverse of the crystal's electronic permittivity, and is half way between at 0.4 Å.", "Only its likeliest places were calculated, so a lower one may have been missed. Only the nearest neighbours are listed, so longer bonds may be left out.", "In our tests on nine oxides of Zn, Cd or main-group metals, DD-RSH-CAM's gap was always wider than the measured one, by 0.7 eV on average. So this gap may be too wide, and levels may lie nearer one edge or both than is given.", "The remaining notes are on the crystal's structure and ground state.", "The gap in r²SCAN is typically 20 to 30% too narrow, by our tests.", "With spin–orbit coupling a gap in r²SCAN is usually too narrow, so it needn't be nearer the real one than the gap without."], "caution": "Some of these results are doubtful; see the notes after them.", "structure": {"cell": {"a": 14.317, "b": 4.434, "c": 8.643, "beta": 107.91}, "sites": [["Pb", "8f", 0.155, -0.0118, 0.0765], ["S", "4e", 0, 0.5463, 0.25], ["O", "8f", -0.0054, 0.2562, 0.6077], ["O", "8f", 0.0899, 0.3609, 0.2874], ["F", "8f", 0.2471, 0.4677, 0.1209]], "relaxed_in": "r²SCAN", "starting_structure": "a measured one from the Crystallography Open Database"}, "values": {"host_band_gap_eV": 6.51, "stable_charges": [1, -1], "transition_levels": [{"charges": "+1/-1", "above_valence_band_eV": 4.25, "below_conduction_band_eV": 2.26}]}, "ground_state": {"method": "r²SCAN", "program": "our DFT code", "energy_above_hull_meV_per_atom": 0, "magnetic_order": "none"}, "notes_on_the_results": {"notes": ["As the Fermi level rises through the gap, the defect's charge goes from +1 to −1. (+1/−1) lies 4.25 eV above the valence-band top and 2.26 eV below the conduction-band bottom. It takes more than one electron at once (negative U), and there the charge 0 lies 1.06 eV higher.", "Counting from the valence-band top, the study from r²SCAN's energies, in HSE06's gap of 5.1 eV, has (+1/−1) at 3.17 eV. That puts (+1/−1) 1.88 eV below HSE06's conduction-band bottom.", "At a charge of +1, it has 2 O at 1.14 to 1.29 Å. At a charge of −1, it has 2 Pb at 2.03 to 2.09 Å, 1 F at 2.23 Å and 1 O at 2.44 Å, and one F atom has moved 0.8 Å away from it.", "At a charge of +1, DD-RSH-CAM leaves a force of 0.8 eV/Å, net of any in the perfect cell, on an atom, so that state might gain up to some tenths of an eV by relaxing."]}, "run_times": {"this_property": ["Our DFT code, r²SCAN DFPT permittivity and Born charges with their ground state (18 atoms, 36 k-points, further k-points of its own for the field's response): 12 s on 16 vCPUs (AMD EPYC).", "Our DFT code, RPA@r²SCAN dielectric matrix at one q-point with its ground state (18 atoms, 3 k-points, 1,089 empty bands, 150 eV screening cutoff): 20 s on 16 vCPUs (AMD EPYC).", "Our DFT code, DD-RSH-CAM single point (18 atoms, 30 k-points): 55 s on 16 vCPUs (AMD EPYC).", "Our DFT code, DD-RSH-CAM's screened stand-in single point with band energies (18 atoms, 30 k-points, bands at 3 k-points): 90 s on 16 vCPUs (AMD EPYC).", "Our DFT code, r²SCAN single point (18 atoms, 36 k-points): 10 s on 4 vCPUs (AMD EPYC).", "Our DFT code, r²SCAN single point (18 atoms, 144 k-points): 8 s on 16 vCPUs (AMD EPYC).", "Our DFT code, HSE06 single point with band energies (18 atoms, 30 k-points, bands at 3 k-points): 94 s on 16 vCPUs (AMD EPYC).", "Our DFT code, r²SCAN single point with band energies (18 atoms, 80 k-points, bands at 4 k-points): 16 s on 4 vCPUs (AMD EPYC).", "Our DFT code, r²SCAN DFPT Γ-point phonons, permittivity and Born charges with their ground state (18 atoms, 36 k-points, further k-points of its own for the field's response): 27 s on 16 vCPUs (AMD EPYC).", "pydefect, finite-size charge corrections, 21 runs: 1 to 3 s each on 4 vCPUs (AMD EPYC), summing to 46 s.", "Its runs, timed or not, include those on the perfect crystal, and the semilocal search for the defect's structures."]}}